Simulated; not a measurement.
{"formula": "FrSc(SeO4)2", "space_group": "P-3", "property": "point defect", "of": {"defect": "O vacancy", "site": ["O", "2d", "1/3", "2/3", 0.1271]}, "method": {"name": "r²SCAN supercell at one k-point, searched from several starting structures in PBEsol, corrected for its size, and set against HSE06's band edges", "program": "VASP 6.6.1, with our DFT code for the band edges and the permittivity, and pydefect 0.10.1 for the correction", "known_error": "Seven anion vacancies' levels were 0.6 eV from measured ones on average; formation energies were 0.5 eV off for Schottky and Frenkel pairs, nearly all in halides, and a like calculation of neutral oxygen vacancies was 0.8 eV off."}, "notes": ["The remaining notes are on the crystal's structure and ground state.", "Nearly all the compounds of Fr from which the hull is built are copies of like elements' compounds, so a missing competing phase is likelier than usual.", "The gap in r²SCAN is typically 20 to 30% too narrow, by our tests."], "caution": "Some of these results are doubtful; see the notes after them.", "structure": {"cell": {"a": 5.263, "c": 9.144}, "sites": [["Fr", "1a", 0, 0, 0], ["Sc", "1b", 0, 0, 0.5], ["Se", "2d", "1/3", "2/3", 0.304], ["O", "2d", "1/3", "2/3", 0.1271], ["O", "6g", 0.0678, 0.3486, 0.3646]], "relaxed_in": "r²SCAN", "starting_structure": "a guess, made by putting other elements into another crystal's structure, with its cell estimated from like compounds, by learned potentials and a fit to DFT's volumes"}, "values": {"host_band_gap_eV": 6.21, "stable_charges": [2, 1, 0], "further_charges_may_be_stable": true, "transition_levels": [{"charges": "+2/+1", "above_valence_band_eV": 1.02, "below_conduction_band_eV": 5.2}, {"charges": "+1/0", "above_valence_band_eV": 1.49, "below_conduction_band_eV": 4.72}], "formation_energy_with_fermi_level_at_valence_band_top_eV": {"+2": -2.29, "+1": -1.28, "0": 0.21}, "formation_energy_with_fermi_level_in_mid_gap_eV": 0.21, "growth_for_these_energies": {"chemical_potentials_from_elements_at_0_K_eV": {"O": -0.54}, "in_equilibrium_with": ["solid FrSc(SeO₃)₂ (structure by analogy)"]}, "unpaired_electrons": {"+2": 0, "+1": 1, "0": 0}, "capture_of_a_carrier": {"charge_before": 1, "captures": "electron", "zero_phonon_line_eV": 4.72, "relaxation_energy_eV": 1.52, "mean_phonon_energy_meV": 56, "huang_rhys_factor": null, "classical_barrier_to_nonradiative_capture_eV": 1.68, "emission_peak_if_radiative_eV": 3.2, "emission_width_at_300_K_eV": 0.77}}, "ground_state": {"method": "r²SCAN", "program": "our DFT code", "energy_above_hull_meV_per_atom": 0, "magnetic_order": "none"}, "notes_on_the_results": {"notes": ["Charges from +2 to 0 were calculated, in a supercell of 48 atoms whose images lie 10.5 Å apart. There, at one mean-value k-point, away from Γ, VASP relaxed seven defect structures with PBEsol, and then, with r²SCAN, the best at each charge that the defect held. A relaxation stops, often at its first step in the second functional, once it is predicted to gain under 4 meV more in the first or 8 meV in the second, and that gain is counted. One that runs out of steps may have up to 50 meV left. The size correction (after Kumagai and Oba) uses a static permittivity of 7.2 to 7.3 by axis. Of two sites it is on the one that is lowest at a charge of +2, by 0.19 eV in PBEsol. Its other charges were started only there, and on another site its levels may differ.", "Aligned by the mean electrostatic potential, HSE06's valence-band top lies 0.83 eV below r²SCAN's, and its conduction-band bottom 0.55 eV above r²SCAN's, whose gap is 4.83 eV with the supercell's settings. These values leave out spin–orbit coupling, which narrows the ground state's gap by 0.04 eV. Unless it is said below, a deep level stays put while those edges move, so its depth changes by that edge's shift.", "At a charge of +2, one Se atom nearby moves 1.2 Å away from the site, and then has 3 O at 1.64 Å. At a charge of +1, with one unpaired electron and 84% of the atoms' spin on one Se and three O, one Se atom nearby moves 1.2 Å away from the site, and then has 3 O at 1.67 Å. At a charge of 0, its nearest Se (at first 1.62 Å away) moves about 0.15 Å inwards.", "By these energies the crystal can't form from O₂ at 1000 K and 1 bar (−1.10 eV for O), so the growth that needs the least of that gas is taken, whether or not it is the best.", "At a charge of +1 the defect can capture an electron from the conduction-band bottom, which frees 4.72 eV. The atoms then move, by 12.6 amu^½ Å in mass-weighted distance, and give 1.52 eV to phonons, so the emission peaks at 3.20 eV. Of that relaxation, 0.38 eV is the correction for the cell's size, mostly for the ions' polarisation beyond it. The motion and its forces are only those within the cell. By the forces that set off that motion, the phonons' mean energy is 56 meV, and so the Huang–Rhys factor is 27. That makes the band 0.69 eV wide at half its height in the cold, and 0.77 eV at 300 K. The two states' parabolas cross 1.7 eV up, which is the classical barrier to capture without light. Any error in HSE06's gap passes into these energies. Stiff modes rule the phonons' mean energy, and far softer ones the atoms' motion, so that Huang–Rhys factor can't be trusted. The electron is taken from its band's edge, though by this method it first traps itself in this crystal, by 1.53 eV, which would lower the zero-phonon line by as much. In our tests in GaN, this method's emission peaks were 0.15 to 0.9 eV too low.", "No run was made at a negative charge, since the search stops where PBEsol shows no level of the defect's own for more electrons, so such a state isn't ruled out.", "With the Fermi level less than 1.28 eV above the valence-band top its energy is below zero, so it would form until it had pushed the Fermi level back.", "By this method, the last hole at a charge of +2 is bound hardly more deeply, if at all, than one that traps itself in the perfect crystal, which gains 1.12 eV with its self-interaction avoided. So it may belong or pass to the host, and that charge may not be stable. Only the nearest neighbours are listed, so longer bonds may be left out. HSE06 often makes so wide a gap too narrow, by a few tenths of an eV or, in the widest, by over 2 eV, so levels may lie further from one edge or both than is given, and one just inside the true gap may be missed. The edges' error also passes into the formation energies of charged states, and of those with a shallow or localised carrier."]}, "run_times": {"this_property": ["Our DFT code, r²SCAN single point (12 atoms, 48 k-points): 10 s on 4 vCPUs (Intel Xeon).", "Our DFT code, HSE06 single point (12 atoms, 32 k-points): 19 s on 16 vCPUs (AMD EPYC).", "Our DFT code, r²SCAN single point with band energies (12 atoms, 144 k-points, bands at 4 k-points): 18 s on 4 vCPUs (Intel Xeon).", "Our DFT code, r²SCAN DFPT Γ-point phonons, permittivity and Born charges with their ground state (12 atoms, 48 k-points, 4×4×4 k-mesh for the field's response in a reduced basis, 128-point k-mesh for the sum of the electric susceptibility): 4.0 min on 16 vCPUs (Intel Xeon).", "pydefect, finite-size charge corrections, 8 runs: 2 to 3 s each on 4 vCPUs, summing to 17 s.", "Its runs, timed or not, include those on the perfect crystal, and any on an element, but not those behind its hull of competing phases."]}}